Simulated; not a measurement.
{"formula": "Sc4CN", "space_group": "P2/m", "property": "electric field gradients and quadrupole couplings", "method": {"name": "r²SCAN", "program": "dft", "known_error": "In our tests on 74 crystals, none a known magnet or with a U, 83 quadrupole couplings lay typically 10% from the measured ones, but small ones can be far off, and in four salts with nearly degenerate d orbitals Fe's Mössbauer splittings were mostly 1.6 to 3 times too large."}, "notes": ["The gradients are for atoms at rest. Vzz is the tensor's principal value of largest size. A coupling is the size of eQVzz/h, for the isotope's tabulated quadrupole moment Q (Stone, IAEA, INDC(NDS)-0833, 2021). A site's number counts its element's sites in the structure's order.", "The gradients are those of the magnetic state, whose order, uneven filling of the orbitals or slight distortion can give a site a gradient or an asymmetry that the structure's symmetry forbids. Where it makes a site's atoms differ, the largest is given. An NQR line leaves out the hyperfine field of that order, which would split it."], "caution": "Some of these results are doubtful; see the notes after them.", "values": {"sites": {"Sc1": {"Vzz_1e21_V_per_m2": -1.51, "asymmetry": 0.35, "Vzz_axis": "at 85° to its shortest bond (to N)", "isotope": "45Sc", "quadrupole_coupling_size_MHz": 8.02, "highest_NQR_line_MHz": 1.7}, "Sc2": {"Vzz_1e21_V_per_m2": 1.4, "asymmetry": 0.0, "Vzz_axis": "towards a neighbouring N", "isotope": "45Sc", "quadrupole_coupling_size_MHz": 7.46, "highest_NQR_line_MHz": 1.6}, "C": {"Vzz_1e21_V_per_m2": 0.61, "asymmetry": 0.33}, "N": {"Vzz_1e21_V_per_m2": -0.57, "asymmetry": 0.76, "isotope": "14N", "quadrupole_coupling_size_MHz": 0.284, "highest_NQR_line_MHz": 0.266}}}, "structure": {"cell": {"a": 5.471, "b": 3.281, "c": 5.672, "beta": 90.06}, "sites": [["Sc", "2m", 0.2231, 0, 0.3356], ["Sc", "2n", 0.2266, 0.5, 0.8309], ["C", "1a", 0, 0, 0], ["N", "1f", 0, 0.5, 0.5]], "relaxed_in": "r²SCAN", "starting_structure": "a calculated one from the Alexandria database"}, "ground_state": {"method": "r²SCAN", "program": "dft", "energy_above_hull_meV_per_atom": 31, "magnetic_order": "antiferromagnetic"}, "notes_on_the_results": {"notes": ["At C and N, a coarser mesh of k-points may change the gradient by up to a quarter, or by 0.04 × 10²¹ V/m² where it is small.", "The remaining notes are on the crystal's structure and ground state.", "Only some starts reach its moments, and DFT often gives such a metal moments that the real one lacks, so this one's may not be real."]}, "run_times": {"this_property": ["r²SCAN single point with electric field gradients, 2 runs (6 atoms, spin-polarised): 95 s (1,792 k-points) and 3.2 min (3,960 k-points) on 16 vCPUs (AMD EPYC)."]}}